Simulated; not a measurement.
{"formula": "CsKNi(CN)4", "space_group": "C2/c", "property": "elastic stiffness", "method": {"name": "r²SCAN, from the stresses under strains of about 1% with the atoms relaxed, at 0 K", "program": "dft", "known_error": "In our tests of r²SCAN on semiconductors and insulators without moments, the bulk modulus was typically 6% from the measured one (167 crystals), and the shear modulus 4%, mostly too high (57)."}, "notes": ["The constants are the independent ones, in Voigt's notation, with x along a and y in the plane of a and b.", "The first three moduli are a polycrystal's, as Hill's means of Reuss's and Voigt's bounds, and they give the sound speeds and the Debye temperature. The hydrostatic bulk modulus is a single crystal's, in the limit of zero pressure. The minimum conductivity is Cahill's estimate of what vibrations alone would carry in the same solid fully disordered, at high temperature, and isn't the crystal's.", "An elastically stable crystal can still have unstable vibrations.", "The remaining notes are on the crystal's structure and ground state.", "The gap in r²SCAN is typically 20 to 30% too narrow, by our tests."], "caution": "Some of these results are doubtful; see the notes after them.", "values": {"bulk_modulus_GPa": 15.5, "shear_modulus_GPa": 6.0, "young_modulus_GPa": 15.8, "poisson_ratio": 0.33, "elastically_stable": true, "elastic_constants_GPa": {"C11": 21.9, "C12": 8.2, "C13": 6.7, "C22": 31.2, "C23": 13.6, "C33": 35.7, "C44": 12.2, "C55": 4.2, "C66": 1.8, "C15": 2.7, "C25": 0.8, "C35": -2.7, "C46": -0.4}, "density_g_per_cm3": 2.6, "hydrostatic_bulk_modulus_GPa": 14.8, "bulk_modulus_bounds_GPa": [14.8, 16.2], "shear_modulus_bounds_GPa": [4.3, 7.7], "universal_anisotropy_index": 4.1, "bulk_over_shear_modulus": 2.6, "young_moduli_along_x_y_z_GPa": [17.4, 24.2, 26.2], "linear_compressibilities_along_x_y_z_per_TPa": [37.7, 17.0, 13.0], "longitudinal_sound_speed_km_per_s": 3.0, "transverse_sound_speed_km_per_s": 1.51, "mean_sound_speed_km_per_s": 1.7, "debye_temperature_K": 188, "minimum_lattice_thermal_conductivity_W_per_m_K": 0.46}, "structure": {"cell": {"a": 10.089, "b": 13.838, "c": 7.355, "beta": 123.52}, "sites": [["Cs", "4e", 0, 0.126, 0.25], ["K", "4e", 0, 0.4879, 0.25], ["Ni", "4c", 0.25, 0.25, 0], ["C", "8f", 0.1609, 0.305, 0.7302], ["C", "8f", 0.2299, 0.1318, 0.8731], ["N", "8f", 0.1067, 0.3393, 0.5584], ["N", "8f", 0.2213, 0.0583, 0.7898]], "relaxed_in": "r²SCAN", "starting_structure": "a calculated one from the Open Quantum Materials Database"}, "ground_state": {"method": "r²SCAN", "program": "dft", "energy_above_hull_meV_per_atom": 63, "magnetic_order": "none"}, "notes_on_the_results": {"notes": ["The crystal is so anisotropic that its polycrystal's shear modulus, and what follows from that, is only a rough guide.", "The remaining notes are on the crystal's structure and ground state.", "The crystal's relaxation began in space group P-1 with 22 atoms in the primitive cell, and ended within 0.03 Å of the higher symmetry of space group C2/c."]}, "run_times": {"this_property": ["r²SCAN relaxation in a fixed cell for the elastic constants, 13 runs (22 atoms, 4×4×4 k-mesh): from 17 s (1 step) to 39 s (4 steps) on 16 vCPUs (AMD EPYC), summing to 5.5 min."]}}